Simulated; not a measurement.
{"formula": "Rb2NaTlBr6", "space_group": "P2_1/c", "property": "electric field gradients and quadrupole couplings", "method": {"name": "r²SCAN+rVV10", "program": "dft", "known_error": "In our tests on 74 crystals, 83 quadrupole couplings of various elements lay typically 10% from the measured ones, and within 25% four times in five, though small ones can be far off."}, "notes": ["The gradients are for atoms at rest. Vzz is the tensor's principal value of largest size. A coupling is the size of eQVzz/h, for the isotope's tabulated quadrupole moment Q (Stone, IAEA, INDC(NDS)-0833, 2021). A site's number counts its element's sites in the structure's order.", "Spin–orbit coupling is left out, which can move the gradients at and beside Tl. In our tests it moved some heavy elements' by next to nothing, and Bi's in Bi₂Se₃ by over half.", "We haven't compared a gradient at Tl with measurement, so the known error doesn't cover it.", "The remaining notes are on the crystal's structure and ground state.", "The gap of a halide in r²SCAN+rVV10 is typically 25 to 35% too narrow, by our tests."], "caution": "Some of these results are doubtful; see the notes after them.", "values": {"sites": {"Rb": {"Vzz_1e21_V_per_m2": 1.17, "asymmetry": 0.91, "isotope": "87Rb", "quadrupole_coupling_size_MHz": 3.77, "highest_NQR_line_MHz": 2.13}, "Na": {"Vzz_1e21_V_per_m2": -0.147, "asymmetry": 0.66, "isotope": "23Na", "quadrupole_coupling_size_MHz": 0.37, "highest_NQR_line_MHz": 0.198}, "Tl": {"Vzz_1e21_V_per_m2": 2.33, "asymmetry": 0.29}, "Br1": {"Vzz_1e21_V_per_m2": 29.1, "asymmetry": 0.02, "Vzz_axis": "towards a neighbouring Tl", "isotope": "79Br", "quadrupole_coupling_size_MHz": 218, "highest_NQR_line_MHz": 109}, "Br2": {"Vzz_1e21_V_per_m2": 28.2, "asymmetry": 0.06, "Vzz_axis": "towards a neighbouring Tl", "isotope": "79Br", "quadrupole_coupling_size_MHz": 211, "highest_NQR_line_MHz": 105}, "Br3": {"Vzz_1e21_V_per_m2": 29.6, "asymmetry": 0.1, "Vzz_axis": "towards a neighbouring Tl", "isotope": "79Br", "quadrupole_coupling_size_MHz": 221, "highest_NQR_line_MHz": 111}}}, "structure": {"cell": {"a": 7.557, "b": 7.943, "c": 13.345, "beta": 124.25}, "sites": [["Rb", "4e", 0.2252, 0.0755, 0.7513], ["Na", "2a", 0, 0, 0], ["Tl", "2d", 0.5, 0, 0.5], ["Br", "4e", 0.1593, 0.1887, 0.4601], ["Br", "4e", 0.2773, 0.704, 0.4647], ["Br", "4e", 0.3339, 0.0024, 0.2562]], "relaxed_in": "r²SCAN+rVV10", "starting_structure": "a calculated one from the Alexandria database"}, "ground_state": {"method": "r²SCAN+rVV10", "program": "dft", "energy_above_hull_meV_per_atom": 6, "magnetic_order": "none"}, "notes_on_the_results": {"notes": ["By Löwdin's projections, Br1's p orbital along the axis of Vzz holds 1.65 electrons, and the two across it 1.94 each on average; Br2's p orbital along the axis of Vzz holds 1.66 electrons, and the two across it 1.94 each on average; Br3's p orbital along the axis of Vzz holds 1.65 electrons, and the two across it 1.94 each on average. These counts move charge from anions to cations, so they compare only between sites with like neighbours, and to about 0.03 electron. In our tests such counts followed large changes of a gradient, but not always those of about 10%.", "Where the asymmetry is near 1, Vzz's sign and axis say little.", "The remaining notes are on the crystal's structure and ground state.", "Learned potentials relaxed some other structures of this formula and put them higher, and DFT didn't calculate them, so one may still be lower."]}, "run_times": {"this_property": ["r²SCAN+rVV10 single point with electric field gradients (20 atoms, 75 k-points): 13 s on 16 vCPUs (Intel Xeon).", "r²SCAN+rVV10 single point (20 atoms, 75 k-points): 30 s on 16 vCPUs (Intel Xeon).", "Together these used 11 vCPU-minutes."]}}